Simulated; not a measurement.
{"formula": "BaPtTeO6", "space_group": "P312", "property": "surface energy and band edges", "of": {"face": "(1 1 -2 2)", "termination": "O, with 2 O at 0.73 Å beneath it as cut"}, "method": {"name": "r²SCAN on a slab, with HSE06 for the band edges that are marked so", "program": "dft", "known_error": "In our tests on ten faces, ionisation energies were on average 0.4 eV off in HSE06 and 0.8 in r²SCAN, and up to 1.1 and 1.7 too low (MgO), and seven faces' affinities 0.3 and 0.4 eV off on average, and up to 0.9 and 1.2; the surface energy is untested."}, "notes": ["The band edges given are the crystal's own.", "The surface stress is rough: in our test on one face of a metal, it went from 0.8 to 1.9 N/m with the mesh and the thickness.", "The cut isn't flat, but goes round some atoms.", "The cut breaks 5.6 Ba–O (2.68 Å), 2.8 Pt–O (2.02 Å) and 2.8 Te–O (1.95 Å) bonds per nm², for the two new faces together.", "The slab is bare and stoichiometric. A learned potential (PET-OMat) chose its cut and starting positions, from which r²SCAN relaxed it, with its middle held. A reconstruction may have been missed.", "The remaining notes are on the crystal's structure and ground state.", "In our tests on compounds of Rh, Ir, Pd, Pt or Au with oxygen or a halogen, the gap in r²SCAN was typically 30 to 50% narrower than HSE06's, which may itself be too wide.", "With spin–orbit coupling a gap in r²SCAN is usually too narrow, so it needn't be nearer the real one than the gap without."], "caution": "Some of these results are doubtful; see the notes after them.", "values": {"surface_energy_J_per_m2": 1.11, "ionisation_energy_eV": 6.22, "electron_affinity_eV": 3.6, "ionisation_energy_hse06_eV": 7.01, "electron_affinity_hse06_eV": 3.06, "work_function_eV": 5.97, "gap_at_face_eV": 0.0, "tensile_surface_stress_averaged_over_directions_N_per_m": 0.1, "outer_atoms_move_out_from_slab_middle_A": {"O": -0.34}}, "structure": {"cell": {"a": 5.255, "c": 5.831}, "sites": [["Ba", "1a", 0, 0, 0], ["Pt", "1d", "1/3", "2/3", 0.5], ["Te", "1f", "2/3", "1/3", 0.5], ["O", "6l", 0.3773, 0.01, 0.6865]], "relaxed_in": "r²SCAN", "starting_structure": "a calculated one, made by putting other elements into a structure from the Materials Project or the Crystallography Open Database and relaxing it with the learned potential PET-OMat", "slab": {"atoms": 81, "thickness_A": 17.6, "surface_cell": {"a": 7.85, "b": 9.1, "gamma": 90.0}}}, "ground_state": {"method": "r²SCAN", "program": "dft", "energy_above_hull_meV_per_atom": 0, "magnetic_order": "none"}, "notes_on_the_results": {"notes": ["Relaxing moves O atoms by up to 1.1 Å, so the values are of a face that has rearranged, and may no longer end as it was cut.", "The face has states of its own at the Fermi level. Moments or a larger reconstruction could open a gap and lower the energy.", "HSE06 was run on a mesh that is coarse for a slab with no gap, so its band edges are less sure.", "The values leave out spin–orbit coupling, which takes the crystal's gap from 2.62 to 2.47 eV, and can move both band edges."]}, "run_times": {"this_property": ["The learned potential PET-OMat, first guess at the structure, which DFT may not use (9 atoms): 10 s on 4 vCPUs (AMD EPYC).", "The learned potential PET-OMat, screening and relaxations of candidate slabs, 4 runs (at most 128 atoms): from 2.0 min (1 face) to 11 min (13 faces) on 16 vCPUs (AMD EPYC), summing to 18 min.", "r²SCAN relaxation in a fixed cell, 8 runs (cell with vacuum): from 22 s (27 atoms, 12 k-points, 7 steps) to 3.3 min (81 atoms, 20 k-points, 8 steps) on 16 vCPUs (AMD EPYC), summing to 11 min.", "r²SCAN single point, 17 runs: from 18 s (54 atoms, 6 k-points, cell with vacuum) to 2.9 min (81 atoms, 42 k-points, cell with vacuum) on 16 vCPUs (AMD EPYC), summing to 19 min.", "r²SCAN single point, 4 runs: from 14 s (9 atoms, 84 k-points) to 34 s (27 atoms, 16 k-points, cell with vacuum) on 4 vCPUs (AMD EPYC), summing to 90 s.", "r²SCAN single point with band energies, 2 runs (cell with vacuum): 78 s (72 atoms, 12 k-points, bands at 18 k-points) and 3.8 min (81 atoms, 42 k-points, bands at 14 k-points) on 16 vCPUs (AMD EPYC).", "r²SCAN single point with band energies, 2 runs (9 atoms, bands at 1 k-point): 8 s (4×4×4 k-mesh) and 9 s (81 k-points) on 4 vCPUs (AMD EPYC).", "HSE06 single point with band energies (9 atoms, 81 k-points, bands at 2 k-points): 20 s on 16 vCPUs (AMD EPYC).", "HSE06 single point, 3 runs (cell with vacuum): from 59 s (27 atoms, 16 k-points) to 4.9 min (54 atoms, 9 k-points) on 16 vCPUs (AMD EPYC), summing to 7.7 min.", "Together these used 16 vCPU-hours.", "These runs were for 5 cuts of its faces together."]}}